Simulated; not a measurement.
{"formula": "Te2Se", "space_group": "P6_3mc", "property": "band gap under pressure", "method": {"name": "r²SCAN+rVV10, from cells of slightly less and more volume with the shape and atoms relaxed, at 0 K", "program": "dft", "known_error": "In our tests of r²SCAN on nine mostly stiff crystals without moments, the gap's dE/d ln V was on average 1.0 eV from the measured one and its dE/dP 7 meV per GPa, though a soft crystal's error per GPa can be many times that."}, "notes": ["Its molecules, chains or layers are only weakly bound to one another, so the modulus, and any slope per GPa, is rough.", "The slopes leave out spin–orbit coupling, which can change them.", "The remaining notes are on the crystal's structure and ground state.", "Without spin–orbit coupling, a narrow gap in r²SCAN+rVV10 of a compound of Sb, Te, Hg or Tl can be too wide as well as too narrow.", "With spin–orbit coupling a gap in r²SCAN+rVV10 is usually too narrow, so it needn't be nearer the real one than the gap without."], "values": {"gap_slope_with_pressure_meV_per_GPa": -95.4, "gap_slope_with_log_volume_eV": 2.44, "least_direct_gap_slope_with_log_volume_eV": 1.85, "hydrostatic_bulk_modulus_GPa": 25.6}, "structure": {"cell": {"a": 4.07, "c": 12.738}, "sites": [["Te", "2a", 0, 0, 0], ["Te", "2b", "1/3", "2/3", 0.1472], ["Se", "2b", "1/3", "2/3", 0.7738]], "relaxed_in": "r²SCAN+rVV10", "starting_structure": "a calculated one from the Open Quantum Materials Database"}, "ground_state": {"method": "r²SCAN+rVV10", "program": "dft", "energy_above_hull_meV_per_atom": 56, "band_gap_eV": 0.61, "band_gap_with_spin_orbit_eV": 0.3, "magnetic_order": "none"}, "notes_on_the_results": {"notes": ["With 2% less and more volume (steps of 0.02 in ln V), and the shape and atoms relaxed, the pressure changes by +0.56 and −0.46 GPa, which is a bulk modulus of 25.6 GPa. Each 1% of volume changes a by 0.17% and c by 0.67%.", "The r²SCAN+rVV10 gap changes by −51 meV when squeezed and by +47 meV when stretched, so dE/d ln V is 2.44 eV and dE/dP is −95.4 meV per GPa.", "The least direct gap changes by −37 meV when squeezed and by +36 meV when stretched, so its dE/d ln V is 1.85 eV and its dE/dP is −72.1 meV per GPa.", "The remaining notes are on the crystal's structure and ground state.", "The crystal's relaxation began in space group Cmc2_1 with 6 atoms in the primitive cell, and ended within 0.03 Å of the higher symmetry of space group P6_3mc.", "The crystal lies 56 meV per atom above another structure of this formula, one from our own calculations in space group C2, whose strongest bonds, judged by their lengths, form chains."]}, "run_times": {"this_property": ["r²SCAN+rVV10 relaxation in a fixed cell, 6 runs (6 atoms, 243 k-points): from 9 s (1 step) to 27 s (6 steps) on 16 vCPUs, summing to 1.8 min.", "r²SCAN+rVV10 single point with band energies, 3 runs (6 atoms, bands at 32 k-points): from 16 s (192 k-points) to 16 s (128 k-points) on 4 vCPUs (AMD EPYC), summing to 48 s.", "Together these used 31 vCPU-minutes."]}}